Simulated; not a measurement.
{"formula": "C15H15FN2O3", "space_group": "P-1", "property": "orbital make-up of the electronic states", "method": {"name": "r²SCAN+rVV10, with Löwdin's projections of the states", "program": "our DFT code", "known_error": "In our tests on 61 crystals, our DFT code and VASP agreed within 0.05 eV on a centre and 1 point on a share nine times in ten, but another choice of orbitals often changes a share by 10 to 60% of itself, and typically moves a centre by 0.1 eV, or by 0.3 for an early metal's d and 0.7 for a metal's p."}, "notes": ["Our DFT code projects the states on free atoms' orbitals, made orthogonal by Löwdin's method, and our own script averages over energy, so counts and shares are approximate.", "A shell's centre is the mean energy of the middle 80% of its filled states, over all its element's atoms, and its marks are the means around their 10% and 90% points. Its count includes its share of the bonds, so a formally empty shell has one too.", "Energies are from the valence-band top, and states are counted down to −12 eV. A shell may have gaps between its marks, so its centre is a mean and needn't be a level. Weight in a distant band can pull a mark far out, and the centre too.", "The shares of the highest filled and the lowest empty state are means over any states that are degenerate with them. Those within 0.3 eV can differ, since a flatter band nearby can outweigh that state.", "The rest of the states lies in shells that aren't named, such as most elements' outer s, or in no orbital, as between the atoms.", "The remaining notes are on the crystal's structure and ground state.", "In a crystal of molecules, the gap in r²SCAN+rVV10 was typically 35 to 45% narrower than by G₀W₀ in our tests."], "caution": "Some of these results are doubtful; see the notes after them.", "structure": {"cell": {"a": 5.825, "b": 10.773, "c": 11.708, "alpha": 106.16, "beta": 101.37, "gamma": 106.04}, "sites": [["C", "2i", 0.0087, 0.1849, 0.0919], ["C", "2i", 0.0281, 0.3905, 0.2652], ["C", "2i", 0.1707, 0.76, 0.1799], ["C", "2i", 0.1904, 0.6722, 0.9598], ["C", "2i", 0.244, 0.8882, 0.2958], ["C", "2i", 0.2595, 0.7991, 0.0757], ["C", "2i", 0.2723, 0.4993, 0.3257], ["C", "2i", 0.2687, 0.2987, 0.5488], ["C", "2i", 0.3063, 0.3841, 0.669], ["C", "2i", 0.3171, 0.588, 0.4475], ["C", "2i", 0.3836, 0.995, 0.7646], ["C", "2i", 0.4522, 0.3099, 0.4885], ["C", "2i", 0.4612, 0.5142, 0.2675], ["C", "2i", 0.4567, 0.1233, 0.8802], ["C", "2i", 0.4746, 0.0322, 0.6607], ["H", "2i", 0.0315, 0.2953, 0.8548], ["H", "2i", 0.1288, 0.9738, 0.0802], ["H", "2i", 0.1435, 0.9558, 0.2757], ["H", "2i", 0.1848, 0.8579, 0.3699], ["H", "2i", 0.1565, 0.3718, 0.7114], ["H", "2i", 0.1811, 0.9434, 0.7334], ["H", "2i", 0.1713, 0.5753, 0.4924], ["H", "2i", 0.2584, 0.6881, 0.201], ["H", "2i", 0.3667, 0.1947, 0.8597], ["H", "2i", 0.3754, 0.0953, 0.6292], ["H", "2i", 0.411, 0.2423, 0.3934], ["H", "2i", 0.4298, 0.4471, 0.1735], ["H", "2i", 0.3986, 0.0966, 0.9564], ["H", "2i", 0.4275, 0.9388, 0.5803], ["H", "2i", 0.4625, 0.9207, 0.7881], ["O", "2i", 0.1336, 0.6385, 0.6861], ["O", "2i", 0.1397, 0.145, 0.1586], ["O", "2i", 0.2649, 0.5765, 0.9491], ["N", "2i", 0.0263, 0.688, 0.8664], ["N", "2i", 0.1228, 0.878, 0.0286], ["F", "2i", 0.0438, 0.1999, 0.4874]], "relaxed_in": "r²SCAN+rVV10", "starting_structure": "a measured one from the Crystallography Open Database"}, "values": {"filled_shells": {"C 2p": {"electrons_per_atom": 2.7, "centre_eV": -4.42, "lower_mark_eV": -9.1, "upper_mark_eV": -0.9}, "H 1s": {"electrons_per_atom": 0.7, "centre_eV": -4.61, "lower_mark_eV": -9.3, "upper_mark_eV": -1.5}, "O 2p": {"electrons_per_atom": 4.6, "centre_eV": -3.0, "lower_mark_eV": -6.2, "upper_mark_eV": -0.3}, "N 2p": {"electrons_per_atom": 3.8, "centre_eV": -5.26, "lower_mark_eV": -10.9, "upper_mark_eV": -0.3}, "F 2p": {"electrons_per_atom": 5.3, "centre_eV": -5.49, "lower_mark_eV": -8.7, "upper_mark_eV": -2.6}}, "shares_within_0.3_eV_of_the_valence_band_top_percent": {"O 2p": 38, "C 2p": 35, "N 2p": 20, "H 1s": 3, "F 2p": 2, "the rest": 2}, "shares_within_0.3_eV_of_the_conduction_band_bottom_percent": {"C 2p": 72, "O 2p": 21, "F 2p": 2, "the rest": 4}, "shares_of_the_highest_filled_state_percent": {"N 2p": 39, "O 2p": 29, "C 2p": 26, "H 1s": 5, "the rest": 2}, "shares_of_the_lowest_empty_state_percent": {"C 2p": 73, "O 2p": 21, "F 2p": 2, "the rest": 4}}, "ground_state": {"method": "r²SCAN+rVV10", "program": "our DFT code", "energy_above_hull_meV_per_atom": 196, "magnetic_order": "none"}, "notes_on_the_results": {"notes": ["What a shell has below the lowest energy that is counted, as in the 2s bands of N, O and F, is left out, so its count can be short. That limit may run through a band here, so the marks and centres of N 2p may depend on it.", "The remaining notes are on the crystal's structure and ground state.", "Its volume ends 7% smaller than in the measured structure from which it began. The calculation leaves out thermal and zero-point expansion."]}, "run_times": {"this_property": ["Our DFT code, r²SCAN+rVV10 single point with density of states (72 atoms, 45 k-points, 360-point k-mesh for the density of states): 5.1 min on 16 vCPUs (Intel Xeon)."]}}